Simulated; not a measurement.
{"formula": "BaNpTiO6", "space_group": "P-31c", "property": "relaxed structure and formation energy", "method": {"name": "r²SCAN+U (U = 1 eV on Np and 1.4 eV on Ti)", "program": "dft", "known_error": "On 18 oxides and halides of Np and Pu in our tests, each left out of the fit of its elements' energies, it missed measured formation enthalpies by 0.04 eV per atom on average, but, partly against estimated enthalpies, it put some halides 0.05 to 0.27 too low."}, "notes": ["A learned potential took the relaxation's first steps, and DFT finished it. No distortion of lower symmetry was looked for, except any that an order of spins or orbitals brings, so the crystal may be unstable against one.", "The values with spin–orbit coupling rest on a further run, with no atom moved and the spins started along c. All the others leave it out.", "The hull is built from a list of measured and predicted phases of these elements, in the same method. Most of those were relaxed by a learned potential and then loosely by DFT, which in a few left the potential's cell as it was.", "The energies of the metals with a U, and of O₂, F₂ and Cl₂, each have a shift that is fitted to measured formation enthalpies.", "The formation energy is relative to bcc Ba, Np's fitted energy, Ti's fitted energy and O₂'s fitted energy.", "Our list of phases has no other structure of this formula, so none was compared.", "The moments on neptunium are the spins alone, without the orbital moment, which opposes the spin and is usually as large or larger. The real moments on neptunium, and their order, may be quite different, or they may vanish.", "Neptunium has no stable isotope, so this crystal is radioactive.", "The formation energy isn't corrected for spin–orbit coupling.", "In our tests on NpO₂ and PuO₂, the gap in r²SCAN+U was 0.9 to 1.4 eV too narrow (against the measured gaps in McCleskey et al., J. Appl. Phys. 113, 013515, 2013).", "With spin–orbit coupling a gap in r²SCAN+U is usually too narrow, so it needn't be nearer the real one than the gap without.", "r²SCAN+U can choose the wrong magnetic order, or give one to a crystal that really has none."], "caution": "Some of these results are doubtful; see the notes after them.", "structure": {"cell": {"a": 5.439, "c": 11.34}, "sites": [["Ba", "2b", 0, 0, 0], ["Np", "2c", "1/3", "2/3", 0.25], ["Ti", "2d", "2/3", "1/3", 0.25], ["O", "12i", 0.0118, 0.3874, 0.6538]], "relaxed_in": "r²SCAN+U (U = 1 eV on Np and 1.4 eV on Ti)", "before_relaxation": {"source": "a calculated one from the Alexandria database", "space_group": "P-31c", "cell": {"a": 5.474, "c": 11.477}, "sites": [["Ba", "2b", 0, 0, 0], ["Np", "2c", "1/3", "2/3", 0.25], ["Ti", "2d", "2/3", "1/3", 0.25], ["O", "12i", 0.0111, 0.3874, 0.6541]]}}, "values": {"formation_energy_eV_per_atom": -3.203, "energy_above_hull_meV_per_atom": 49, "band_gap_eV": 2.39, "gap_is_direct": false, "least_direct_gap_eV": 2.53, "density_g_per_cm3": 5.92, "volume_Å3_per_atom": 16.14, "magnetic_order": "ferromagnetic", "kind_of_order_is_decided_in_this_method": false, "net_moment_μB_per_formula_unit": 1.0, "band_gap_with_spin_orbit_eV": 2.18, "dimensions_of_bonding": 3, "is_polar": false, "nearest_neighbours_Å": {"Ti–O": 1.97, "Np–O": 2.06, "Ba–O": 2.71}, "neighbours": {"Ba": "6 O at 2.71 Å [BaO₆ octahedron, angles 83 to 97°]", "Np": "6 O at 2.06 Å [NpO₆ octahedron, angles 76 to 97°]", "Ti": "6 O at 1.97 Å [TiO₆ octahedron, angles 80 to 96°]", "O": "1 Ti at 1.97 Å, 1 Np at 2.06 Å and 1 Ba at 2.71 Å"}, "shortest_distances_of_other_pairs_Å": {"Np–Ti": 3.14}, "lowest_mixture_of_other_formulas": [{"formula": "BaNpO4", "space_group": "Pbcm", "share_of_atoms": 0.667, "formation_energy_eV_per_atom": -3.227, "structure_is_from": "the Materials Project"}, {"formula": "TiO2", "space_group": "I4_1/amd", "share_of_atoms": 0.333, "formation_energy_eV_per_atom": -3.301, "structure_is_from": "the Materials Project"}], "energy_above_that_mixture_meV_per_atom": 49}, "notes_on_the_results": {"notes": ["Another state ties with parallel spins, which are shown by convention.", "The lowest orders that were compared lie within 1 meV per magnetic atom of each other, so in this method the crystal would order only below about 10 K, if at all, unless other pairs of spins couple more strongly.", "Through its 6 O, Ba shares corners with 6 Np and 6 Ti. Through its 6 O, Np shares edges with 3 Ti, and corners with 6 Ba. Through its 6 O, Ti shares edges with 3 Np, and corners with 6 Ba.", "The TiO₂ in the mixture lies 8 meV per atom below its usual form, which is in space group P4_2/mnm (COD 9001681).", "The magnetic order is undecided, since the lowest states are too close to rank with confidence.", "The gap depends on the order: in r²SCAN+U and on the same k-points, another state, with opposed spins and no net moment, has a gap that is 0.13 eV wider.", "Occupations of the f and d shells' natural orbitals, out of 1 for each spin, with U = 1 eV on Np and 1.4 eV on Ti: Np, majority 1.00, 0.39, 0.35 × 2, 0.13 × 3 and minority 0.29, 0.25 × 2, 0.12 × 3, 0.02; Ti, 0.29 × 2, 0.17 × 2, 0.15 in both spins. These 5f orbitals are found without spin–orbit coupling, which would mix them, so the real states are combinations of them.", "The electrons with a U may settle in several states, and this is the lowest that a search found in this cell.", "The band gap is indirect, from Γ to M. Both edges of the gap belong to the majority spin. The least direct gap within one spin lies at Γ."]}, "run_times": {"relaxation_and_ground_state": ["The learned potential PET-OMat, first guess at the structure, which DFT may not use (18 atoms): 16 s on 4 vCPUs (AMD EPYC).", "r²SCAN+U single point, 6 runs (18 atoms): from 10 s (32 k-points, light settings) to 38 s (48 k-points, spin-polarised) on 4 vCPUs (Intel Xeon), summing to 2.9 min.", "r²SCAN+U single point, 8 runs (spin-polarised): from 18 s (36 atoms, 16 k-points, light settings) to 2.0 min (36 atoms, 96 k-points) on 16 vCPUs, summing to 6.0 min.", "r²SCAN+U search for the lowest filling of the orbitals, 2 runs (18 atoms, 12 k-points, spin-polarised, light settings): 15 to 87 s each on 4 vCPUs (Intel Xeon).", "r²SCAN+U relaxation (18 atoms, 48 k-points, spin-polarised, 5 steps): 50 s on 16 vCPUs (Intel Xeon).", "r²SCAN+U single point with band energies, 2 runs (18 atoms, 192 k-points, spin-polarised): 20 s (bands at 36 k-points) and 37 s (bands at 9 k-points) on 16 vCPUs.", "r²SCAN+U single point with band energies (18 atoms, 32 k-points, bands at 11 k-points, spin-polarised): 45 s on 4 vCPUs (Intel Xeon).", "r²SCAN+U+SOC single point with band energies, 2 runs (18 atoms, 32 k-points): 59 s (bands at 11 k-points) and 6.1 min (with a search for the band edges over many further k-points) on 16 vCPUs (Intel Xeon).", "Together these used 4.3 vCPU-hours."]}}